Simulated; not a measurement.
{"material": "amorphous P₀.₇Ta₀.₃O₂.₅ on GaN", "family": "amorphous insulators on GaN and silicon carbide", "design": {"channel": "GaN", "host": "P", "guest": "Ta", "share": 0.3, "nitrogen": 0}, "what": "one periodic stack of amorphous P₀.₇Ta₀.₃O₂.₅ and GaN(0001), with two interfaces", "formula": "Ga120Ta9H18N120O84P21", "method": "Quenched from the melt with the learned potential PET-MAD, and partly relaxed in r²SCAN with the channel's inner planes held. The barriers use this stack's line-up, HSE06 edges for the channel, and dielectric-dependent PBE0 edges for the vibrating glass. The channel is two mirrored halves, whose backs are capped with hydrogen and face each other across a gap.", "check_against_measurements": {"summary": "Barriers for holes were compared with 18 photoemission values from three groups, mostly of simple oxides on GaN. A change of insulator within one group's values was 0.63 eV off, against 1.03 eV for predicting no change, but among the metal oxides alone it was hardly better than predicting no change. Barriers for electrons failed the same check (1.6 eV off, no better than no change), and oxynitrides, the interface's own dipole and the other properties are unchecked.", "properties": {"barrier for holes": {"bar": "missed, with an error in a change of 0.63 eV, where 0.5 was allowed and predicting no change gives 1.03", "least_change_taken_as_resolved": "0.65 eV"}}, "failed": {"barrier for electrons": "an error in a change of 1.63 eV, against a bar of 0.50 and 1.60 for predicting no change"}}, "known_limit": "Against 12 measured cases on GaN and SiC, ten of this method's conduction edges were within about 0.8 eV, as often high as low. MgO's was about 3 eV too low, and that of an oxide of Al and Ti 1.5 eV too high. So a change in the barrier for electrons between insulators was no better than predicting none.", "caveats": ["By our own rule, a cell is partly crystallised if its cations' strongest Bragg peak is over half a perfect crystal's. Glassy ones have 0.15 to 0.4 of it, and some lie between.", "The hybrid's gaps of these glasses can miss those of real films by about 2 eV either way. Silica's is 9.9 eV against a measured 8.9 (Afanas'ev and Stesmans, 2000), and MgO's barriers on GaN are 2.3 eV for holes and 0.1 for electrons, against a measured 1.2 and 2.8 (Supardan and colleagues, 2019)."], "quench_ps": 13.8, "partly_crystallised": false, "strongest_bragg_peak_of_the_cations": 0.247, "barriers_ev": {"electrons": 2.563, "holes": 0.983}, "r2scan_gap_at_one_k_point_ev": 2.007, "largest_force_left_ev_angstrom": 0.271, "structure_from_learned_potential": {"lattice_angstrom": [[9.567, 5.524, 0.0], [-9.567, 5.524, 0.0], [0.0, 0.0, 48.159]], "sites_fractional": [["Ga", 0.9971, 0.4984, 0.5848], ["Ga", 0.1669, 0.8335, 0.5798], ["Ga", 0.0005, 0.9975, 0.5817], ["Ga", 0.1729, 0.3285, 0.5838], ["Ga", 0.3331, 0.6664, 0.5805], ["Ga", 0.331, 0.1625, 0.5801], ["Ga", 0.4996, 0.504, 0.5785], ["Ga", 0.6641, 0.8347, 0.5819], ["Ga", 0.4987, 0.9985, 0.5808], ["Ga", 0.6623, 0.3448, 0.5856], ["Ga", 0.8392, 0.6726, 0.5833], ["Ga", 0.8349, 0.1738, 0.5862], ["N", 0.1629, 0.6622, 0.5696], ["N", 0.3343, 0.9989, 0.5678], ["N", 0.1646, 0.1632, 0.5682], ["N", 0.3288, 0.4979, 0.5684], ["N", 0.4998, 0.8331, 0.5669], ["N", 0.4974, 0.3334, 0.5686], ["N", 0.6724, 0.6721, 0.5691], ["N", 0.8335, 0.0054, 0.5714], ["N", 0.6667, 0.1749, 0.5723], ["N", 0.8319, 0.5016, 0.5706], ["N", 0.9998, 0.8335, 0.5671], ["N", 0.0055, 0.3341, 0.5716], ["Ga", 0.1654, 0.6651, 0.5288], ["Ga", 0.3335, 0.9997, 0.5278], ["Ga", 0.166, 0.1663, 0.5282], ["Ga", 0.3316, 0.499, 0.5281], ["Ga", 0.5002, 0.8332, 0.5276], ["Ga", 0.5005, 0.3328, 0.5283], ["Ga", 0.669, 0.6686, 0.5285], ["Ga", 0.8336, 0.0015, 0.5296], ["Ga", 0.6676, 0.1688, 0.53], ["Ga", 0.8331, 0.5003, 0.5296], ["Ga", 0.9994, 0.8332, 0.5278], ["Ga", 0.0011, 0.3335, 0.5301], ["N", 0.0, 0.5, 0.5154], ["N", 0.1667, 0.8333, 0.5154], ["N", 0.0, 0.0, 0.5154], ["N", 0.1667, 0.3333, 0.5154], ["N", 0.3333, 0.6667, 0.5154], ["N", 0.3333, 0.1667, 0.5154], ["N", 0.5, 0.5, 0.5154], ["N", 0.6667, 0.8333, 0.5154], ["N", 0.5, 0.0, 0.5154], ["N", 0.6667, 0.3333, 0.5154], ["N", 0.8333, 0.6667, 0.5154], ["N", 0.8333, 0.1667, 0.5154], ["Ga", 0.0, 0.5, 0.4747], ["Ga", 0.1667, 0.8333, 0.4747], ["Ga", 0.0, 0.0, 0.4747], ["Ga", 0.1667, 0.3333, 0.4747], ["Ga", 0.3333, 0.6667, 0.4747], ["Ga", 0.3333, 0.1667, 0.4747], ["Ga", 0.5, 0.5, 0.4747], ["Ga", 0.6667, 0.8333, 0.4747], ["Ga", 0.5, 0.0, 0.4747], ["Ga", 0.6667, 0.3333, 0.4747], ["Ga", 0.8333, 0.6667, 0.4747], ["Ga", 0.8333, 0.1667, 0.4747], ["N", 0.1667, 0.6667, 0.4615], ["N", 0.3333, 1.0, 0.4615], ["N", 0.1667, 0.1667, 0.4615], ["N", 0.3333, 0.5, 0.4615], ["N", 0.5, 0.8333, 0.4615], ["N", 0.5, 0.3333, 0.4615], ["N", 0.6667, 0.6667, 0.4615], ["N", 0.8333, 1.0, 0.4615], ["N", 0.6667, 0.1667, 0.4615], ["N", 0.8333, 0.5, 0.4615], ["N", 0.0, 0.8333, 0.4615], ["N", 1.0, 0.3333, 0.4615], ["Ga", 0.1667, 0.6667, 0.4208], ["Ga", 0.3333, 1.0, 0.4208], ["Ga", 0.1667, 0.1667, 0.4208], ["Ga", 0.3333, 0.5, 0.4208], ["Ga", 0.5, 0.8333, 0.4208], ["Ga", 0.5, 0.3333, 0.4208], ["Ga", 0.6667, 0.6667, 0.4208], ["Ga", 0.8333, 1.0, 0.4208], ["Ga", 0.6667, 0.1667, 0.4208], ["Ga", 0.8333, 0.5, 0.4208], ["Ga", 0.0, 0.8333, 0.4208], ["Ga", 1.0, 0.3333, 0.4208], ["N", 0.0, 0.5, 0.4075], ["N", 0.1667, 0.8333, 0.4075], ["N", 0.0, 0.0, 0.4075], ["N", 0.1667, 0.3333, 0.4075], ["N", 0.3333, 0.6667, 0.4075], ["N", 0.3333, 0.1667, 0.4075], ["N", 0.5, 0.5, 0.4075], ["N", 0.6667, 0.8333, 0.4075], ["N", 0.5, 0.0, 0.4075], ["N", 0.6667, 0.3333, 0.4075], ["N", 0.8333, 0.6667, 0.4075], ["N", 0.8333, 0.1667, 0.4075], ["Ga", 0.0, 0.5, 0.3669], ["Ga", 0.1667, 0.8333, 0.3669], ["Ga", 0.0, 0.0, 0.3669], ["Ga", 0.1667, 0.3333, 0.3669], ["Ga", 0.3333, 0.6667, 0.3669], ["Ga", 0.3333, 0.1667, 0.3669], ["Ga", 0.5, 0.5, 0.3669], ["Ga", 0.6667, 0.8333, 0.3669], ["Ga", 0.5, 0.0, 0.3669], ["Ga", 0.6667, 0.3333, 0.3669], ["Ga", 0.8333, 0.6667, 0.3669], ["Ga", 0.8333, 0.1667, 0.3669], ["N", 0.1667, 0.6667, 0.3536], ["N", 0.3333, 1.0, 0.3536], ["N", 0.1667, 0.1667, 0.3536], ["N", 0.3333, 0.5, 0.3536], ["N", 0.5, 0.8333, 0.3536], ["N", 0.5, 0.3333, 0.3536], ["N", 0.6667, 0.6667, 0.3536], ["N", 0.8333, 1.0, 0.3536], ["N", 0.6667, 0.1667, 0.3536], ["N", 0.8333, 0.5, 0.3536], ["N", 0.0, 0.8333, 0.3536], ["N", 1.0, 0.3333, 0.3536], ["H", 0.3333, 1.0, 0.3324], ["H", 0.1667, 0.1667, 0.3324], ["H", 0.3333, 0.5, 0.3324], ["H", 0.5, 0.8333, 0.3324], ["H", 0.6667, 0.6667, 0.3324], ["H", 0.6667, 0.1667, 0.3324], ["H", 0.8333, 0.5, 0.3324], ["H", 0.0, 0.8333, 0.3324], ["H", 1.0, 0.3333, 0.3324], ["Ga", 0.9988, 0.4996, 0.0042], ["Ga", 0.1637, 0.8308, 0.0009], ["Ga", 0.9996, 0.0027, 0.9993], ["Ga", 0.1674, 0.3391, 0.003], ["Ga", 0.3291, 0.6695, 0.0013], ["Ga", 0.3275, 0.1623, 0.001], ["Ga", 0.4943, 0.5015, 0.9987], ["Ga", 0.6574, 0.8288, 0.9923], ["Ga", 0.496, 0.9939, 0.004], ["Ga", 0.6528, 0.3215, 0.9983], ["Ga", 0.8347, 0.6676, 0.9988], ["Ga", 0.8386, 0.1689, 0.9985], ["N", 0.1619, 0.6671, 0.0155], ["N", 0.3283, 0.9964, 0.0151], ["N", 0.1662, 0.1694, 0.0135], ["N", 0.3348, 0.5061, 0.0146], ["N", 0.5022, 0.8313, 0.0135], ["N", 0.4963, 0.3312, 0.013], ["N", 0.6672, 0.6672, 0.0101], ["N", 0.8298, 0.9983, 0.0112], ["N", 0.6688, 0.1661, 0.012], ["N", 0.8227, 0.4934, 0.0115], ["N", 0.9974, 0.8345, 0.0131], ["N", 0.9981, 0.3317, 0.015], ["Ga", 0.1671, 0.6676, 0.055], ["Ga", 0.3321, 0.9993, 0.0548], ["Ga", 0.1665, 0.1664, 0.0541], ["Ga", 0.3346, 0.5014, 0.0544], ["Ga", 0.5018, 0.8324, 0.0537], ["Ga", 0.4999, 0.3334, 0.0536], ["Ga", 0.6667, 0.6679, 0.0521], ["Ga", 0.8319, 0.999, 0.0523], ["Ga", 0.6684, 0.1678, 0.0536], ["Ga", 0.8306, 0.4993, 0.0534], ["Ga", 0.9996, 0.8337, 0.0537], ["Ga", 0.9994, 0.3321, 0.0549], ["N", 0.0, 0.5, 0.0672], ["N", 0.1667, 0.8333, 0.0672], ["N", 0.0, 0.0, 0.0672], ["N", 0.1667, 0.3333, 0.0672], ["N", 0.3333, 0.6667, 0.0672], ["N", 0.3333, 0.1667, 0.0672], ["N", 0.5, 0.5, 0.0672], ["N", 0.6667, 0.8333, 0.0672], ["N", 0.5, 0.0, 0.0672], ["N", 0.6667, 0.3333, 0.0672], ["N", 0.8333, 0.6667, 0.0672], ["N", 0.8333, 0.1667, 0.0672], ["Ga", 0.0, 0.5, 0.1079], ["Ga", 0.1667, 0.8333, 0.1079], ["Ga", 0.0, 0.0, 0.1079], ["Ga", 0.1667, 0.3333, 0.1079], ["Ga", 0.3333, 0.6667, 0.1079], ["Ga", 0.3333, 0.1667, 0.1079], ["Ga", 0.5, 0.5, 0.1079], ["Ga", 0.6667, 0.8333, 0.1079], ["Ga", 0.5, 0.0, 0.1079], ["Ga", 0.6667, 0.3333, 0.1079], ["Ga", 0.8333, 0.6667, 0.1079], ["Ga", 0.8333, 0.1667, 0.1079], ["N", 0.1667, 0.6667, 0.1212], ["N", 0.3333, 1.0, 0.1212], ["N", 0.1667, 0.1667, 0.1212], ["N", 0.3333, 0.5, 0.1212], ["N", 0.5, 0.8333, 0.1212], ["N", 0.5, 0.3333, 0.1212], ["N", 0.6667, 0.6667, 0.1212], ["N", 0.8333, 1.0, 0.1212], ["N", 0.6667, 0.1667, 0.1212], ["N", 0.8333, 0.5, 0.1212], ["N", 0.0, 0.8333, 0.1212], ["N", 1.0, 0.3333, 0.1212], ["Ga", 0.1667, 0.6667, 0.1618], ["Ga", 0.3333, 1.0, 0.1618], ["Ga", 0.1667, 0.1667, 0.1618], ["Ga", 0.3333, 0.5, 0.1618], ["Ga", 0.5, 0.8333, 0.1618], ["Ga", 0.5, 0.3333, 0.1618], ["Ga", 0.6667, 0.6667, 0.1618], ["Ga", 0.8333, 1.0, 0.1618], ["Ga", 0.6667, 0.1667, 0.1618], ["Ga", 0.8333, 0.5, 0.1618], ["Ga", 0.0, 0.8333, 0.1618], ["Ga", 1.0, 0.3333, 0.1618], ["N", 0.0, 0.5, 0.1751], ["N", 0.1667, 0.8333, 0.1751], ["N", 0.0, 0.0, 0.1751], ["N", 0.1667, 0.3333, 0.1751], ["N", 0.3333, 0.6667, 0.1751], ["N", 0.3333, 0.1667, 0.1751], ["N", 0.5, 0.5, 0.1751], ["N", 0.6667, 0.8333, 0.1751], ["N", 0.5, 0.0, 0.1751], ["N", 0.6667, 0.3333, 0.1751], ["N", 0.8333, 0.6667, 0.1751], ["N", 0.8333, 0.1667, 0.1751], ["Ga", 0.0, 0.5, 0.2157], ["Ga", 0.1667, 0.8333, 0.2157], ["Ga", 0.0, 0.0, 0.2157], ["Ga", 0.1667, 0.3333, 0.2157], ["Ga", 0.3333, 0.6667, 0.2157], ["Ga", 0.3333, 0.1667, 0.2157], ["Ga", 0.5, 0.5, 0.2157], ["Ga", 0.6667, 0.8333, 0.2157], ["Ga", 0.5, 0.0, 0.2157], ["Ga", 0.6667, 0.3333, 0.2157], ["Ga", 0.8333, 0.6667, 0.2157], ["Ga", 0.8333, 0.1667, 0.2157], ["N", 0.1667, 0.6667, 0.229], ["N", 0.3333, 1.0, 0.229], ["N", 0.1667, 0.1667, 0.229], ["N", 0.3333, 0.5, 0.229], ["N", 0.5, 0.8333, 0.229], ["N", 0.5, 0.3333, 0.229], ["N", 0.6667, 0.6667, 0.229], ["N", 0.8333, 1.0, 0.229], ["N", 0.6667, 0.1667, 0.229], ["N", 0.8333, 0.5, 0.229], ["N", 0.0, 0.8333, 0.229], ["N", 1.0, 0.3333, 0.229], ["H", 0.3333, 1.0, 0.2502], ["H", 0.1667, 0.1667, 0.2502], ["H", 0.3333, 0.5, 0.2502], ["H", 0.5, 0.8333, 0.2502], ["H", 0.6667, 0.6667, 0.2502], ["H", 0.6667, 0.1667, 0.2502], ["H", 0.8333, 0.5, 0.2502], ["H", 0.0, 0.8333, 0.2502], ["H", 1.0, 0.3333, 0.2502], ["O", 0.4267, 0.4044, 0.9646], ["P", 0.0715, 0.5725, 0.906], ["Ta", 0.5026, 0.2943, 0.727], ["O", 0.1906, 0.3909, 0.9657], ["O", 0.7143, 0.1327, 0.9173], ["O", 0.199, 0.1338, 0.6617], ["P", 0.4386, 0.0907, 0.953], ["O", 0.4698, 0.9466, 0.6176], ["O", 0.478, 0.8216, 0.6607], ["O", 0.0102, 0.4173, 0.9191], ["O", 0.6238, 0.4234, 0.8408], ["O", 0.6413, 0.2898, 0.6994], ["O", 0.4427, 0.0747, 0.9218], ["P", 0.2811, 0.2237, 0.6375], ["O", 0.7953, 0.5292, 0.6793], ["O", 0.578, 0.1874, 0.8246], ["O", 0.8435, 0.2103, 0.624], ["O", 0.2248, 0.1046, 0.893], ["P", 0.0031, 0.7523, 0.9435], ["O", 0.9956, 0.6351, 0.9238], ["O", 0.745, 0.8441, 0.8944], ["Ta", 0.7196, 0.8948, 0.7166], ["O", 0.1553, 0.8635, 0.7747], ["P", 0.9206, 0.3751, 0.9477], ["O", 0.865, 0.6888, 0.9594], ["O", 0.2135, 0.1124, 0.7871], ["O", 0.9509, 0.4695, 0.6222], ["O", 0.3663, 0.1603, 0.7043], ["O", 0.1185, 0.9239, 0.7153], ["Ta", 0.7311, 0.9736, 0.9211], ["O", 0.3477, 0.9131, 0.6867], ["O", 0.0005, 0.9075, 0.8091], ["P", 0.6966, 0.1907, 0.8466], ["O", 0.392, 0.1992, 0.8526], ["O", 0.6155, 0.1736, 0.8741], ["O", 0.8947, 0.2377, 0.9604], ["O", 0.3611, 0.6858, 0.6185], ["O", 0.5215, 0.6923, 0.9649], ["O", 0.499, 0.5269, 0.6158], ["P", 0.7567, 0.7762, 0.8671], ["O", 0.144, 0.8291, 0.6173], ["O", 0.5748, 0.9342, 0.705], ["P", 0.3034, 0.3898, 0.9476], ["O", 0.8813, 0.7119, 0.6213], ["O", 0.0193, 0.9714, 0.6191], ["O", 0.6404, 0.4083, 0.6225], ["O", 0.2262, 0.6518, 0.9095], ["O", 0.6802, 0.3909, 0.7491], ["O", 0.6201, 0.5746, 0.6595], ["P", 0.5117, 0.2789, 0.8321], ["O", 0.766, 0.8139, 0.6854], ["O", 0.4817, 0.2966, 0.8999], ["Ta", 0.7006, 0.6272, 0.6983], ["Ta", 0.2191, 0.9901, 0.6865], ["O", 0.9311, 0.5501, 0.7667], ["O", 0.8196, 0.6251, 0.728], ["O", 0.7367, 0.0879, 0.8402], ["O", 0.0413, 0.2096, 0.7545], ["O", 0.0075, 0.4996, 0.9662], ["O", 0.7506, 0.4214, 0.8929], ["O", 0.0135, 0.5628, 0.877], ["O", 0.9409, 0.0779, 0.9125], ["O", 0.1291, 0.81, 0.9623], ["P", 0.9387, 0.3474, 0.6409], ["O", 0.9275, 0.0231, 0.7152], ["O", 0.9283, 0.6794, 0.8348], ["O", 0.6566, 0.7498, 0.8451], ["Ta", 0.0879, 0.0637, 0.9251], ["P", 0.4852, 0.8242, 0.6284], ["O", 0.5331, 0.4591, 0.7097], ["O", 0.0205, 0.8618, 0.9218], ["P", 0.346, 0.2474, 0.8824], ["P", 0.5551, 0.4658, 0.637], ["O", 0.7363, 0.9377, 0.9579], ["O", 0.8119, 0.3488, 0.8442], ["P", 0.3649, 0.2113, 0.7767], ["O", 0.6266, 0.8406, 0.6195], ["O", 0.4218, 0.3417, 0.6516], ["P", 0.9487, 0.0651, 0.7469], ["O", 0.2893, 0.6988, 0.9654], ["O", 0.6336, 0.7128, 0.7281], ["O", 0.3108, 0.3543, 0.8752], ["O", 0.4633, 0.9791, 0.9662], ["O", 0.3318, 0.146, 0.6182], ["O", 0.9928, 0.9585, 0.7607], ["O", 0.7848, 0.9861, 0.753], ["Ta", 0.401, 0.6946, 0.9378], ["O", 0.2364, 0.2546, 0.9316], ["O", 0.4368, 0.1458, 0.761], ["Ta", 0.6316, 0.2518, 0.9114], ["P", 0.0142, 0.8428, 0.8384], ["O", 0.4447, 0.2908, 0.8042], ["P", 0.8344, 0.5072, 0.7438], ["Ta", 0.8214, 0.5186, 0.8596], ["O", 0.5305, 0.8499, 0.9175], ["P", 0.0934, 0.947, 0.7819], ["O", 0.3797, 0.3239, 0.7563], ["O", 0.7869, 0.3729, 0.9402], ["O", 0.9197, 0.8796, 0.8574], ["O", 0.8816, 0.4391, 0.7173], ["O", 0.0693, 0.3668, 0.6521], ["O", 0.567, 0.2385, 0.9595], ["P", 0.7891, 0.3972, 0.6903], ["O", 0.766, 0.6445, 0.8766], ["O", 0.037, 0.0347, 0.9621], ["O", 0.3532, 0.5081, 0.926], ["O", 0.0533, 0.8542, 0.6612], ["P", 0.5007, 0.9558, 0.6792], ["O", 0.3089, 0.093, 0.9636], ["O", 0.1583, 0.9005, 0.847], ["P", 0.0218, 0.8405, 0.6303], ["O", 0.8373, 0.3349, 0.6672], ["O", 0.2179, 0.2928, 0.62], ["O", 0.5834, 0.0866, 0.6644]]}, "structure_after_r2scan": {"lattice_angstrom": [[9.567, 5.524, 0.0], [-9.567, 5.524, 0.0], [0.0, 0.0, 48.159]], "sites_fractional": [["Ga", 0.9942, 0.4963, 0.5837], ["Ga", 0.1668, 0.8323, 0.58], ["Ga", 0.001, 0.9966, 0.582], ["Ga", 0.1731, 0.328, 0.5849], ["Ga", 0.3319, 0.6646, 0.5803], ["Ga", 0.3323, 0.162, 0.5805], ["Ga", 0.4997, 0.5026, 0.5791], ["Ga", 0.6633, 0.8328, 0.5824], ["Ga", 0.4987, 0.9973, 0.5818], ["Ga", 0.6647, 0.3448, 0.5856], ["Ga", 0.8389, 0.6717, 0.583], ["Ga", 0.8351, 0.1709, 0.5858], ["N", 0.1621, 0.6611, 0.5695], ["N", 0.3348, 0.9978, 0.5681], ["N", 0.1653, 0.1627, 0.5686], ["N", 0.329, 0.4964, 0.5688], ["N", 0.4997, 0.8326, 0.5672], ["N", 0.4982, 0.3329, 0.5688], ["N", 0.6717, 0.671, 0.5693], ["N", 0.8331, 0.0026, 0.5714], ["N", 0.667, 0.1733, 0.5725], ["N", 0.831, 0.5019, 0.5696], ["N", 0.0004, 0.8332, 0.5671], ["N", 0.0057, 0.3326, 0.5713], ["Ga", 0.1653, 0.6652, 0.5287], ["Ga", 0.3337, 0.9997, 0.528], ["Ga", 0.1661, 0.1664, 0.5285], ["Ga", 0.3315, 0.4986, 0.5284], ["Ga", 0.5003, 0.8335, 0.5278], ["Ga", 0.5006, 0.3329, 0.5285], ["Ga", 0.6688, 0.6684, 0.5287], ["Ga", 0.8334, 0.0009, 0.5297], ["Ga", 0.6673, 0.1686, 0.5301], ["Ga", 0.8327, 0.5004, 0.5292], ["Ga", 0.9995, 0.8332, 0.5278], ["Ga", 0.0015, 0.3332, 0.53], ["N", 0.0, 0.5, 0.5154], ["N", 0.1667, 0.8333, 0.5154], ["N", 0.0, 0.0, 0.5154], ["N", 0.1667, 0.3333, 0.5154], ["N", 0.3333, 0.6667, 0.5154], ["N", 0.3333, 0.1667, 0.5154], ["N", 0.5, 0.5, 0.5154], ["N", 0.6667, 0.8333, 0.5154], ["N", 0.5, 0.0, 0.5154], ["N", 0.6667, 0.3333, 0.5154], ["N", 0.8333, 0.6667, 0.5154], ["N", 0.8333, 0.1667, 0.5154], ["Ga", 0.0, 0.5, 0.4747], ["Ga", 0.1667, 0.8333, 0.4747], ["Ga", 0.0, 0.0, 0.4747], ["Ga", 0.1667, 0.3333, 0.4747], ["Ga", 0.3333, 0.6667, 0.4747], ["Ga", 0.3333, 0.1667, 0.4747], ["Ga", 0.5, 0.5, 0.4747], ["Ga", 0.6667, 0.8333, 0.4747], ["Ga", 0.5, 0.0, 0.4747], ["Ga", 0.6667, 0.3333, 0.4747], ["Ga", 0.8333, 0.6667, 0.4747], ["Ga", 0.8333, 0.1667, 0.4747], ["N", 0.1667, 0.6667, 0.4615], ["N", 0.3333, 1.0, 0.4615], ["N", 0.1667, 0.1667, 0.4615], ["N", 0.3333, 0.5, 0.4615], ["N", 0.5, 0.8333, 0.4615], ["N", 0.5, 0.3333, 0.4615], ["N", 0.6667, 0.6667, 0.4615], ["N", 0.8333, 1.0, 0.4615], ["N", 0.6667, 0.1667, 0.4615], ["N", 0.8333, 0.5, 0.4615], ["N", 0.0, 0.8333, 0.4615], ["N", 1.0, 0.3333, 0.4615], ["Ga", 0.1667, 0.6667, 0.4208], ["Ga", 0.3333, 1.0, 0.4208], ["Ga", 0.1667, 0.1667, 0.4208], ["Ga", 0.3333, 0.5, 0.4208], ["Ga", 0.5, 0.8333, 0.4208], ["Ga", 0.5, 0.3333, 0.4208], ["Ga", 0.6667, 0.6667, 0.4208], ["Ga", 0.8333, 1.0, 0.4208], ["Ga", 0.6667, 0.1667, 0.4208], ["Ga", 0.8333, 0.5, 0.4208], ["Ga", 0.0, 0.8333, 0.4208], ["Ga", 1.0, 0.3333, 0.4208], ["N", 0.0, 0.5, 0.4075], ["N", 0.1667, 0.8333, 0.4075], ["N", 0.0, 0.0, 0.4075], ["N", 0.1667, 0.3333, 0.4075], ["N", 0.3333, 0.6667, 0.4075], ["N", 0.3333, 0.1667, 0.4075], ["N", 0.5, 0.5, 0.4075], ["N", 0.6667, 0.8333, 0.4075], ["N", 0.5, 0.0, 0.4075], ["N", 0.6667, 0.3333, 0.4075], ["N", 0.8333, 0.6667, 0.4075], ["N", 0.8333, 0.1667, 0.4075], ["Ga", 0.0, 0.5, 0.3669], ["Ga", 0.1667, 0.8333, 0.3669], ["Ga", 0.0, 0.0, 0.3669], ["Ga", 0.1667, 0.3333, 0.3669], ["Ga", 0.3333, 0.6667, 0.3669], ["Ga", 0.3333, 0.1667, 0.3669], ["Ga", 0.5, 0.5, 0.3669], ["Ga", 0.6667, 0.8333, 0.3669], ["Ga", 0.5, 0.0, 0.3669], ["Ga", 0.6667, 0.3333, 0.3669], ["Ga", 0.8333, 0.6667, 0.3669], ["Ga", 0.8333, 0.1667, 0.3669], ["N", 0.1667, 0.6667, 0.3536], ["N", 0.3333, 1.0, 0.3536], ["N", 0.1667, 0.1667, 0.3536], ["N", 0.3333, 0.5, 0.3536], ["N", 0.5, 0.8333, 0.3536], ["N", 0.5, 0.3333, 0.3536], ["N", 0.6667, 0.6667, 0.3536], ["N", 0.8333, 1.0, 0.3536], ["N", 0.6667, 0.1667, 0.3536], ["N", 0.8333, 0.5, 0.3536], ["N", 0.0, 0.8333, 0.3536], ["N", 1.0, 0.3333, 0.3536], ["H", 0.3333, 1.0, 0.3324], ["H", 0.1667, 0.1667, 0.3324], ["H", 0.3333, 0.5, 0.3324], ["H", 0.5, 0.8333, 0.3324], ["H", 0.6667, 0.6667, 0.3324], ["H", 0.6667, 0.1667, 0.3324], ["H", 0.8333, 0.5, 0.3324], ["H", 0.0, 0.8333, 0.3324], ["H", 1.0, 0.3333, 0.3324], ["Ga", 0.9984, 0.4984, 0.0032], ["Ga", 0.1662, 0.8317, 0.0005], ["Ga", 0.0039, 0.0046, 0.9981], ["Ga", 0.1699, 0.3391, 0.0023], ["Ga", 0.3329, 0.6716, 0.001], ["Ga", 0.3338, 0.1658, 0.0006], ["Ga", 0.496, 0.5017, 0.9993], ["Ga", 0.6608, 0.8287, 0.9917], ["Ga", 0.5015, 0.997, 0.0047], ["Ga", 0.6584, 0.3273, 0.0025], ["Ga", 0.8376, 0.6692, 0.9987], ["Ga", 0.839, 0.1695, 0.9987], ["N", 0.1622, 0.666, 0.0148], ["N", 0.3309, 0.997, 0.0148], ["N", 0.1695, 0.1702, 0.013], ["N", 0.3351, 0.5066, 0.0143], ["N", 0.5053, 0.8324, 0.0135], ["N", 0.4965, 0.3344, 0.0148], ["N", 0.67, 0.6681, 0.0102], ["N", 0.8334, 0.9994, 0.0106], ["N", 0.6736, 0.1674, 0.0141], ["N", 0.8279, 0.4987, 0.013], ["N", 0.0006, 0.8365, 0.0127], ["N", 0.0009, 0.3327, 0.0143], ["Ga", 0.1668, 0.6673, 0.0546], ["Ga", 0.3321, 0.9994, 0.0546], ["Ga", 0.1668, 0.1665, 0.0537], ["Ga", 0.3343, 0.5013, 0.0542], ["Ga", 0.502, 0.8322, 0.0537], ["Ga", 0.4988, 0.3336, 0.0544], ["Ga", 0.6673, 0.668, 0.0521], ["Ga", 0.8324, 0.9991, 0.052], ["Ga", 0.6689, 0.1672, 0.0544], ["Ga", 0.832, 0.5006, 0.0539], ["Ga", 1.0, 0.8341, 0.0534], ["Ga", 0.9996, 0.3323, 0.0545], ["N", 0.0, 0.5, 0.0672], ["N", 0.1667, 0.8333, 0.0672], ["N", 0.0, 0.0, 0.0672], ["N", 0.1667, 0.3333, 0.0672], ["N", 0.3333, 0.6667, 0.0672], ["N", 0.3333, 0.1667, 0.0672], ["N", 0.5, 0.5, 0.0672], ["N", 0.6667, 0.8333, 0.0672], ["N", 0.5, 0.0, 0.0672], ["N", 0.6667, 0.3333, 0.0672], ["N", 0.8333, 0.6667, 0.0672], ["N", 0.8333, 0.1667, 0.0672], ["Ga", 0.0, 0.5, 0.1079], ["Ga", 0.1667, 0.8333, 0.1079], ["Ga", 0.0, 0.0, 0.1079], ["Ga", 0.1667, 0.3333, 0.1079], ["Ga", 0.3333, 0.6667, 0.1079], ["Ga", 0.3333, 0.1667, 0.1079], ["Ga", 0.5, 0.5, 0.1079], ["Ga", 0.6667, 0.8333, 0.1079], ["Ga", 0.5, 0.0, 0.1079], ["Ga", 0.6667, 0.3333, 0.1079], ["Ga", 0.8333, 0.6667, 0.1079], ["Ga", 0.8333, 0.1667, 0.1079], ["N", 0.1667, 0.6667, 0.1212], ["N", 0.3333, 1.0, 0.1212], ["N", 0.1667, 0.1667, 0.1212], ["N", 0.3333, 0.5, 0.1212], ["N", 0.5, 0.8333, 0.1212], ["N", 0.5, 0.3333, 0.1212], ["N", 0.6667, 0.6667, 0.1212], ["N", 0.8333, 1.0, 0.1212], ["N", 0.6667, 0.1667, 0.1212], ["N", 0.8333, 0.5, 0.1212], ["N", 0.0, 0.8333, 0.1212], ["N", 1.0, 0.3333, 0.1212], ["Ga", 0.1667, 0.6667, 0.1618], ["Ga", 0.3333, 1.0, 0.1618], ["Ga", 0.1667, 0.1667, 0.1618], ["Ga", 0.3333, 0.5, 0.1618], ["Ga", 0.5, 0.8333, 0.1618], ["Ga", 0.5, 0.3333, 0.1618], ["Ga", 0.6667, 0.6667, 0.1618], ["Ga", 0.8333, 1.0, 0.1618], ["Ga", 0.6667, 0.1667, 0.1618], ["Ga", 0.8333, 0.5, 0.1618], ["Ga", 0.0, 0.8333, 0.1618], ["Ga", 1.0, 0.3333, 0.1618], ["N", 0.0, 0.5, 0.1751], ["N", 0.1667, 0.8333, 0.1751], ["N", 0.0, 0.0, 0.1751], ["N", 0.1667, 0.3333, 0.1751], ["N", 0.3333, 0.6667, 0.1751], ["N", 0.3333, 0.1667, 0.1751], ["N", 0.5, 0.5, 0.1751], ["N", 0.6667, 0.8333, 0.1751], ["N", 0.5, 0.0, 0.1751], ["N", 0.6667, 0.3333, 0.1751], ["N", 0.8333, 0.6667, 0.1751], ["N", 0.8333, 0.1667, 0.1751], ["Ga", 0.0, 0.5, 0.2157], ["Ga", 0.1667, 0.8333, 0.2157], ["Ga", 0.0, 0.0, 0.2157], ["Ga", 0.1667, 0.3333, 0.2157], ["Ga", 0.3333, 0.6667, 0.2157], ["Ga", 0.3333, 0.1667, 0.2157], ["Ga", 0.5, 0.5, 0.2157], ["Ga", 0.6667, 0.8333, 0.2157], ["Ga", 0.5, 0.0, 0.2157], ["Ga", 0.6667, 0.3333, 0.2157], ["Ga", 0.8333, 0.6667, 0.2157], ["Ga", 0.8333, 0.1667, 0.2157], ["N", 0.1667, 0.6667, 0.229], ["N", 0.3333, 1.0, 0.229], ["N", 0.1667, 0.1667, 0.229], ["N", 0.3333, 0.5, 0.229], ["N", 0.5, 0.8333, 0.229], ["N", 0.5, 0.3333, 0.229], ["N", 0.6667, 0.6667, 0.229], ["N", 0.8333, 1.0, 0.229], ["N", 0.6667, 0.1667, 0.229], ["N", 0.8333, 0.5, 0.229], ["N", 0.0, 0.8333, 0.229], ["N", 1.0, 0.3333, 0.229], ["H", 0.3333, 1.0, 0.2502], ["H", 0.1667, 0.1667, 0.2502], ["H", 0.3333, 0.5, 0.2502], ["H", 0.5, 0.8333, 0.2502], ["H", 0.6667, 0.6667, 0.2502], ["H", 0.6667, 0.1667, 0.2502], ["H", 0.8333, 0.5, 0.2502], ["H", 0.0, 0.8333, 0.2502], ["H", 1.0, 0.3333, 0.2502], ["O", 0.4254, 0.402, 0.9657], ["P", 0.0733, 0.5685, 0.9055], ["Ta", 0.5189, 0.2824, 0.7246], ["O", 0.187, 0.3805, 0.9644], ["O", 0.7279, 0.1127, 0.9085], ["O", 0.2069, 0.131, 0.6619], ["P", 0.4733, 0.1183, 0.9556], ["O", 0.4726, 0.945, 0.6188], ["O", 0.4691, 0.8046, 0.661], ["O", 0.0107, 0.4139, 0.919], ["O", 0.6359, 0.4268, 0.837], ["O", 0.6602, 0.2814, 0.698], ["O", 0.4855, 0.1089, 0.9245], ["P", 0.2904, 0.2217, 0.6378], ["O", 0.8077, 0.5222, 0.678], ["O", 0.5869, 0.1974, 0.8161], ["O", 0.8502, 0.2, 0.6241], ["O", 0.2416, 0.102, 0.8906], ["P", 0.0065, 0.7486, 0.943], ["O", 0.9944, 0.6287, 0.9231], ["O", 0.7616, 0.8314, 0.893], ["Ta", 0.7021, 0.8706, 0.7194], ["O", 0.1593, 0.8697, 0.772], ["P", 0.9043, 0.3585, 0.9454], ["O", 0.8694, 0.6897, 0.959], ["O", 0.2229, 0.1202, 0.7846], ["O", 0.9188, 0.4512, 0.6194], ["O", 0.3805, 0.1438, 0.7028], ["O", 0.1133, 0.9364, 0.7147], ["Ta", 0.7441, 0.9589, 0.9187], ["O", 0.3266, 0.8818, 0.6879], ["O", 0.0252, 0.9203, 0.81], ["P", 0.7102, 0.1931, 0.8348], ["O", 0.3996, 0.1991, 0.8463], ["O", 0.632, 0.1601, 0.8635], ["O", 0.8865, 0.2266, 0.9594], ["O", 0.3565, 0.6825, 0.6182], ["O", 0.5215, 0.6902, 0.9655], ["O", 0.5006, 0.5262, 0.6165], ["P", 0.7829, 0.774, 0.8649], ["O", 0.1445, 0.8269, 0.6176], ["O", 0.5485, 0.8963, 0.7075], ["P", 0.3065, 0.3861, 0.9471], ["O", 0.8811, 0.7097, 0.621], ["O", 0.0206, 0.97, 0.6194], ["O", 0.6421, 0.407, 0.6223], ["O", 0.2275, 0.648, 0.9102], ["O", 0.6941, 0.382, 0.7479], ["O", 0.6315, 0.5756, 0.6593], ["P", 0.522, 0.2874, 0.8265], ["O", 0.7735, 0.8117, 0.6886], ["O", 0.5011, 0.2849, 0.8919], ["Ta", 0.7132, 0.6211, 0.6982], ["Ta", 0.2174, 0.9826, 0.6862], ["O", 0.9447, 0.5412, 0.7656], ["O", 0.8328, 0.6183, 0.7274], ["O", 0.7494, 0.0931, 0.8258], ["O", 0.9796, 0.1867, 0.7648], ["O", 0.9669, 0.4804, 0.9655], ["O", 0.7704, 0.4086, 0.8861], ["O", 0.026, 0.5631, 0.8758], ["O", 0.9563, 0.0729, 0.9117], ["O", 0.1315, 0.8044, 0.962], ["P", 0.9415, 0.347, 0.6375], ["O", 0.9023, 0.0286, 0.7204], ["O", 0.9554, 0.6852, 0.8321], ["O", 0.6923, 0.7616, 0.842], ["Ta", 0.1052, 0.0626, 0.9239], ["P", 0.4821, 0.8178, 0.6287], ["O", 0.5502, 0.4459, 0.7075], ["O", 0.0299, 0.8588, 0.921], ["P", 0.3586, 0.2409, 0.8778], ["P", 0.56, 0.4662, 0.6372], ["O", 0.7481, 0.9274, 0.956], ["O", 0.8252, 0.3518, 0.8355], ["P", 0.3727, 0.2173, 0.7731], ["O", 0.6229, 0.8323, 0.6201], ["O", 0.4285, 0.3418, 0.6523], ["P", 0.9135, 0.0478, 0.7528], ["O", 0.2941, 0.7008, 0.9651], ["O", 0.6285, 0.6857, 0.7282], ["O", 0.3245, 0.3504, 0.873], ["O", 0.4916, 0.9977, 0.9666], ["O", 0.3418, 0.1449, 0.6186], ["O", 0.9894, 0.96, 0.7621], ["O", 0.7529, 0.9371, 0.758], ["Ta", 0.4041, 0.6921, 0.9375], ["O", 0.2518, 0.2551, 0.93], ["O", 0.4477, 0.1474, 0.7603], ["Ta", 0.6455, 0.2311, 0.9003], ["P", 0.0428, 0.8474, 0.8375], ["O", 0.4541, 0.3083, 0.7997], ["P", 0.8482, 0.4992, 0.7426], ["Ta", 0.8399, 0.5168, 0.8543], ["O", 0.5409, 0.842, 0.9172], ["P", 0.1012, 0.9548, 0.7808], ["O", 0.3849, 0.3198, 0.7509], ["O", 0.7674, 0.3346, 0.9334], ["O", 0.9495, 0.8776, 0.8586], ["O", 0.8982, 0.4357, 0.7162], ["O", 0.0891, 0.3938, 0.6422], ["O", 0.5842, 0.2581, 0.9676], ["P", 0.8059, 0.3931, 0.6892], ["O", 0.7838, 0.637, 0.8734], ["O", 0.0539, 0.0352, 0.9611], ["O", 0.3588, 0.5067, 0.9261], ["O", 0.0489, 0.8478, 0.6613], ["P", 0.4813, 0.9272, 0.6816], ["O", 0.3306, 0.1033, 0.9632], ["O", 0.1865, 0.9018, 0.846], ["P", 0.0213, 0.8376, 0.6303], ["O", 0.863, 0.3323, 0.6673], ["O", 0.2248, 0.2877, 0.6203], ["O", 0.5669, 0.0638, 0.669]]}, "definitions": "The barrier for holes is the channel's valence edge less the insulator's, and that for electrons is the insulator's conduction edge less the channel's. By our own rule, the glass's valence edge passes over one filled level for every 20 anions, which in oxides usually puts it 0.2 to 0.7 eV under the highest, and with nitrogen can put it further. Its conduction edge passes over up to as many empty levels that are spread over fewer than ten atoms.", "run_times": ["r²SCAN and HSE06 on the channel's crystal (4 atoms): 11 s on 16 vCPUs (Intel Xeon).", "melt, quench and vibrations of the glass with PET-MAD, 6 runs (105 atoms): 1,469 to 3,062 s each on 4 vCPUs (AMD EPYC, Intel Xeon).", "r²SCAN relaxation of the glass in the DFT code, 6 runs (105 atoms): 200 to 850 s each on 16 vCPUs (AMD EPYC, Intel Xeon).", "levels of the glass in the DFT code, once with HSE06 and twice with dielectric-dependent PBE0, 6 runs (105 atoms): 244 to 574 s each on 16 vCPUs (AMD EPYC, Intel Xeon).", "melt and quench of the insulator on the channel with PET-MAD, 10 runs (282 atoms): 712 to 2,205 s each on 16 vCPUs (AMD EPYC, Intel Xeon).", "r²SCAN relaxation of the stack in the DFT code, 10 runs (372 atoms): 565 to 1,370 s each on 16 vCPUs (AMD EPYC, Intel Xeon)."]}